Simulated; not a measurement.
{"title": "HF breaking the Si–N back bond of (*N)₃SiF, with a second HF as the proton's relay, on amorphous Si₃N₄ with 4.3 NH₂ and 4.3 NH per nm², at site 1", "sort": "cleavage of a back bond", "process": "chemical etching, by neutral molecules or atoms in a vacuum, with no ions, light or solvent", "equation": "(*N)₃SiF + HF(g) + HF(g) → (*N)₂SiF₂ + *NH + HF(g)", "notation": "A star marks an atom that is bound to the rest of the solid, a dot a dangling bond, and (g) one molecule or atom in the gas.", "surface": "amorphous Si₃N₄ with 4.3 NH₂ and 4.3 NH per nm². On the reacting Si atom, F took the place of NH₂. The values are those of this slab's site 1 alone, and a glass's other sites can differ widely, even with the same formula.", "molecules": ["HF, hydrogen fluoride"], "series": [{"series": "A molecule breaks one of a surface atom's bonds (the etchant: HF; the surface: amorphous Si₃N₄ with 4.3 NH₂ and 4.3 NH per nm²; the site: 1; the bond: to *N (a back bond); the atom's end groups: F; the atom's bonds to the solid: 3)", "what_changes": "the proton's relay", "here": "HF"}, {"series": "A molecule breaks one of a surface atom's bonds (the etchant: HF; the proton's relay: HF; the surface: amorphous Si₃N₄ with 4.3 NH₂ and 4.3 NH per nm²; the site: 1; the bond: to *N (a back bond); the atom's bonds to the solid: 3)", "what_changes": "the atom's end groups", "here": "F"}, {"series": "A molecule breaks one of a surface atom's bonds (the etchant: HF; the proton's relay: HF; the atom's end groups: F; the atom's bonds to the solid: 3; the kind of bond: one to the solid)", "what_changes": "the surface and its site, and where an atom has unlike bonds the one that breaks", "here": "amorphous Si₃N₄ with 4.3 NH₂ and 4.3 NH per nm²; site 1; (*N)₃SiF; bond to *N (a back bond)"}, {"series": "A molecule breaks one of a surface atom's bonds (the etchant: HF; the proton's relay: HF; the surface: amorphous Si₃N₄ with 4.3 NH₂ and 4.3 NH per nm²; the site: 1; the atom's end groups at first: F; the kind of bond: one to the solid; the earlier steps' gas: HF)", "what_changes": "the number of earlier steps on that atom", "here": "0, (*N)₃SiF, bond to *N (a back bond)"}], "method": {"slab": "The slab was cut from a glass that learned NEP potentials quenched from the melt, and that r²SCAN+rVV10 relaxed to zero stress. Its lower part is held, and the cut bonds there are capped with H. The learned PET-MAD-S 1.6 annealed both the glass and the slab's top, and r²SCAN+rVV10 then chose among several forms. For this record DFT relaxed all but the 39 held atoms of the slab's 103 (Si₃₁N₄₅H₂₆F), in a periodic cell of 10.73 by 10.87 Å at 87° (1.16 nm²) that is 22.5 Å high. The cell's sides and the held atoms' places were set beforehand, with our DFT code, another plane-wave PAW code.", "dft": "Plane-wave PAW DFT in VASP 6.6.1, with a cutoff of 500 eV, the Γ point alone, Gaussian smearing of 0.01 eV and a dipole correction. Each gas is one molecule in a box, at the same cutoff. The PAW datasets are VASP's F_GW_new, H_GW, N_GW_new and Si, whose projectors are applied in real space on slabs. Structures were converged on r²SCAN+rVV10's own forces, to 0.03 eV/Å unless a doubt says otherwise, by our optimiser, in which a learned potential only chooses the next point. Each energy is then a single point from a fresh start, with its total moment held at a whole number. Where a closed shell on a slab had orbitals that polarise easily, or a narrow gap, a start with opposed moments was tried too, and a triplet if that won, if the gap was narrow or, in r²SCAN+rVV10, if one atom had filled and empty levels close together. A molecule with a small gap was tried at other total moments. Other methods began from r²SCAN+rVV10's moments, and on a slab kept an open shell's total. The lowest state is given, and that search can miss a lower one. The values in HSE06-D3(BJ), rev-vdW-DF2 and RPBE are such single points on r²SCAN+rVV10's structures, and not those methods' own minima or saddles. RPBE has no dispersion term, so can put a state that dispersion binds, as it does a large adsorbed molecule, far too high. Short launches in RPBE start each run, seed its spins, and print the charges of r²SCAN+rVV10's orbitals, which they then hold still. Their energies and forces, of which VASP can warn, aren't used. HSE06's exact exchange is on VASP's coarser grid (PRECFOCK = Fast), which by an estimate puts about 1% of such cases off by 0.02 to 0.05 eV, or over 10% of a small value.", "search": "Paths were searched with the potential PET-MAD (PET-MAD-S 1.6, learned from r²SCAN without spin), with D3(BJ) added. From 3 choices of reacting atoms it relaxed 167 poses with the bonds half made, tried to climb from 17 of them to saddles, and drove the bonds from 16 other starts, and found 22 paths, repeats included. 5 of the lowest paths were then tried in DFT. The record gives one that runs downhill from the gas if there is one, and otherwise the lowest, preferring those without side reactions. Each saddle has a negative curvature in DFT, and was followed down on both sides. A lower path, or another reaction altogether, may exist. Any barrier between the gas and the path's start wasn't searched for in DFT. Beside those counts, a second search from 30 new starts, with another learned potential, offered DFT two further paths. The path that is given came from it. The lowest product was also sought by a second search, from new starts. Adsorbed forms were then sought again, by 365 relaxations on PET-MAD, this time also keeping those in which a proton passes to a base. Some began on the nearby NH₂ groups, which was only tried for hydrogen halides. DFT relaxed 2 of the new forms, which gave the adsorbed complex.", "zero_point_terms": "They are harmonic, from the vibrations of 11 atoms at and around the reacting bonds, with all the others held. DFT's are from central differences of 0.03 Å, which soften the turning of an X–H, so that a free H₂'s or HF's reads up to about 200i cm⁻¹. "}, "known_errors": ["Where 17 saddles from the same search were set against experiments, mostly for small molecules on silicon and metals, r²SCAN+rVV10's energy from the gas was off by 0.38 eV on average (70% of their mean size), and too low in 16. Against seven measured activation energies of eliminations from silanes, halodisilanes and germanes in the gas, r²SCAN+rVV10 with zero-point terms was off by 0.18 eV on average (8%), and missed our mark on the changes between like reactions (0.28 eV off, or about 100% of their mean size). On those molecules ωB97M-V (7%) and CCSD(T) (5%) met our marks. The highest step of one atom's removal didn't predict the measured activation energies of eight whole etches of Si and SiO₂, and missed our mark. Three of those, all by halogens or their atoms, had a stage for which no path to a stable product was found, and the other five were off by 0.8 eV on average (about 80%). These checks, and any counts of repeated searches, are from calculations in our DFT code, another code. The quickest 26 of 28 steps that were searched afresh in both codes had the same sort of outcome, though in one a search found only a part of the path. Their r²SCAN+rVV10 barriers and other energies differed by a mean 0.018 eV (under 2%), and by at most 0.05 eV but for two reaction energies (0.13 and 0.28 eV), whose searches probably found different products. The other 2 weren't compared.", "In a random 44 steps with a whole barrier, a harder search from another seed moved that by a mean 0.04 eV (3%), and lowered no highest saddle by over 0.05 eV, but in two it found only a barrier 0.3 or 0.5 eV (5 or 48%) higher. Of eight with a partial or stray path, it lowered one by 1.05 eV (75% of those barriers' mean). Of 11 with no barrier, it gave a saddle in one. ", "Energies are electronic ones, extrapolated to no smearing, with no zero-point, thermal or entropy terms and no spin–orbit coupling. They hold for this slab and coverage, and the slab's size wasn't varied for this case.", "A lower adsorbed form may still lie nearby. "], "doubts": ["This is one patch of 1.2 nm² of one glass, whose sites differ from each other and from other patches'. Its top has tetrahedra that share an edge, which may be unusually reactive.", "Some of these results are doubtful; see the notes after them."], "reacting_bonds": {"mechanism_searched": "The reacting Si atom gains F, and the N atom from which it parts gains H. The proton goes by way of a second HF, which takes it and gives up one of its own.", "site_and_mechanism": "by a relay", "bonds_to_form": ["Si71–F104", "F106–H105", "N58–H107"], "bonds_to_break": ["F104–H105", "F106–H107", "Si71–N58"]}, "outcome": "4 saddles were found on the path.", "values": [{"quantity": "barrier", "definition": "The energy of saddle 4 less that of the adsorbed complex. It's the path's largest rise from a minimum to a later saddle. The path itself starts 0.64 eV above the latter, and no barrier between those two was calculated.", "eV": {"r²SCAN+rVV10": 0.82, "HSE06-D3(BJ)": 0.95, "rev-vdW-DF2": 0.81, "RPBE": 0.92}}, {"quantity": "saddle's energy from the gas", "definition": "The energy of saddle 4 less that of the reactants apart. It's negative where the saddle lies below the gas's level.", "eV": {"r²SCAN+rVV10": -0.86, "HSE06-D3(BJ)": -0.55, "rev-vdW-DF2": -0.75, "RPBE": 0.05}}, {"quantity": "reverse barrier", "definition": "The energy of saddle 4 less that of the path's end. It's the largest such rise on the way back from the path's end.", "eV": {"r²SCAN+rVV10": 1.72, "HSE06-D3(BJ)": 1.78, "rev-vdW-DF2": 1.5, "RPBE": 1.78}}, {"quantity": "adsorption energy", "definition": "The energy of the adsorbed complex less that of the reactants apart. It's negative where the gas binds, and includes a proton's move to a base. Only places near the reacting sites were searched.", "eV": {"r²SCAN+rVV10": -1.68, "HSE06-D3(BJ)": -1.5, "rev-vdW-DF2": -1.56, "RPBE": -0.87}}, {"quantity": "reaction energy", "definition": "The energy of the products apart less that of the reactants apart. It's negative where the step releases energy. The surface after was relaxed from this path's end, and may not be in its lowest form.", "eV": {"r²SCAN+rVV10": -2.08, "HSE06-D3(BJ)": -1.93, "rev-vdW-DF2": -1.83, "RPBE": -1.57}}, {"quantity": "reaction energy before anything leaves", "definition": "The energy of the path's end less that of the reactants apart.", "eV": {"r²SCAN+rVV10": -2.58, "HSE06-D3(BJ)": -2.33, "rev-vdW-DF2": -2.26, "RPBE": -1.72}}, {"quantity": "desorption energy of what leaves", "definition": "The energy of the products apart less that of the path's end. It includes the surface's relaxation afterwards, and no barrier to it was searched for.", "eV": {"r²SCAN+rVV10": 0.49, "HSE06-D3(BJ)": 0.4, "rev-vdW-DF2": 0.42, "RPBE": 0.15}}], "notes": ["In the adsorbed complex a proton is already shared or has passed to a base, and no other bond has changed. That is the lowest state found before the highest saddle.", "Where two minima follow each other on the path, the saddle between them wasn't located. They can differ in conformation or in bonding.", "A separate search over sites and conformers found no product of this equation alone that lies more than 0.05 eV below this path's."], "states": {"about": "All of these are r²SCAN+rVV10's, unless a key names another method. An atom's number is its place in the cell, and a bonded neighbour is any atom within about 1.3 times the sum of the covalent radii, which at a saddle can be a mere contact. Energies count from the surface before the step, with any arriving gas far away. An imaginary wavenumber is from DFT's curvature along a direction that the optimiser's model gave, so its size is roughly a lower limit. Stiff vibrations are the harmonic ones above 1300 cm⁻¹, of the atoms around the reacting bonds alone. A slab's gap and edges are those of the whole thin slab at its k-points, surface states and underside included, so they aren't the material's own. Where a molecule has no bound empty level, its LUMO is a state of its box. The dipole is the whole cell's, and is positive where its positive end is on top. Bader's charges are from VASP's smooth valence density, in basins that critic2 found, and in tests lay up to 0.23 e from those of our DFT code (about 6% of Si's, and 10% of H's). ", "in_order": [{"state": "the surface before the step", "is": "a minimum", "lengths_Å": {"Si71–N58": 1.78}, "bonded_neighbours_Å": {"N58": "Si41 1.75, Si61 1.76, Si71 1.78", "Si71": "F103 1.60, N66 1.73, N70 1.76, N58 1.78"}, "bader_charges_e": {"N58": -2.3, "Si71": 3.12}, "gap_eV": {"r²SCAN+rVV10": 3.88, "HSE06-D3(BJ)": 4.57}, "band_edges_from_the_vacuum_eV": {"r²SCAN+rVV10": {"highest_filled": -4.91, "lowest_empty": -1.03}, "HSE06-D3(BJ)": {"highest_filled": -5.57, "lowest_empty": -1.0}}, "dipole_e_Å": 0.23}, {"state": "the first arriving gas", "is": "a molecule of HF", "lengths_Å": {"F104–H105": 0.92}, "stiff_vibrations_per_cm": [4055], "bonded_neighbours_Å": {"F104": "H105 0.92", "H105": "F104 0.92"}, "bader_charges_e": {"F104": -0.77, "H105": 0.77}, "homo_lumo_gap_eV": {"r²SCAN+rVV10": 9.72, "HSE06-D3(BJ)": 10.73}}, {"state": "the second arriving gas", "is": "a molecule of HF", "lengths_Å": {"F106–H107": 0.92}, "stiff_vibrations_per_cm": [4055], "bonded_neighbours_Å": {"F106": "H107 0.92", "H107": "F106 0.92"}, "bader_charges_e": {"F106": -0.77, "H107": 0.77}, "homo_lumo_gap_eV": {"r²SCAN+rVV10": 9.72, "HSE06-D3(BJ)": 10.73}}, {"state": "the adsorbed complex", "is": "a minimum off the path, the lowest that was found before the step's heavy atoms react, which may lie at another site", "energy_eV": -1.68, "lengths_Å": {"F106–H105": 4.78, "F104–H105": 3.02, "F106–H107": 1.0, "H105–N91": 1.02, "F104–H93": 1.47}, "stiff_vibrations_per_cm": [2642, 3317], "bonded_neighbours_Å": {"N91": "H105 1.02, H92 1.03, H93 1.07, Si61 1.84", "H93": "N91 1.07", "F104": "none", "H105": "N91 1.02", "F106": "H107 1.00", "H107": "F106 1.00"}, "bader_charges_e": {"N91": -1.59, "H93": 0.59, "F104": -0.8, "H105": 0.48, "F106": -0.82, "H107": 0.76, "sum over the atoms from the gas": -0.39}, "gap_eV": {"r²SCAN+rVV10": 3.87, "HSE06-D3(BJ)": 4.77}, "dipole_e_Å": -0.26, "other_bonds_since_the_reactants": "N91–H105 formed"}, {"state": "the path's start", "is": "a minimum", "energy_eV": -1.05, "lengths_Å": {"Si71–F104": 5.36, "F106–H105": 1.65, "N58–H107": 1.9, "F104–H105": 0.95, "F106–H107": 0.96, "Si71–N58": 1.82}}, {"state": "saddle 1", "is": "a saddle", "energy_eV": -0.96, "lengths_Å": {"Si71–F104": 5.18, "F106–H105": 1.53, "N58–H107": 1.3, "F104–H105": 0.96, "F106–H107": 1.17, "Si71–N58": 1.86}, "angles_deg": {"H105–F104–Si71": 16, "N58–Si71–F104": 66, "F104–H105–F106": 167, "H107–F106–H105": 139, "F106–H107–N58": 169, "Si71–N58–H107": 93}, "imaginary_wavenumber_per_cm": 529, "stiff_vibrations_per_cm": [1375, 1392, 3243], "bonded_neighbours_Å": {"N58": "H107 1.30, Si41 1.83, Si61 1.84, Si71 1.86", "Si71": "F103 1.59, N66 1.71, N70 1.74, N58 1.86", "F104": "H105 0.96", "H105": "F104 0.96", "F106": "H107 1.17", "H107": "F106 1.17, N58 1.30"}, "bader_charges_e": {"N58": -2.18, "Si71": 3.11, "F104": -0.81, "H105": 0.77, "F106": -0.79, "H107": 0.61}, "gap_eV": {"r²SCAN+rVV10": 3.97, "HSE06-D3(BJ)": 4.85}, "dipole_e_Å": -0.25}, {"state": "intermediate 1", "is": "a minimum", "energy_eV": -1.05, "lengths_Å": {"Si71–F104": 5.2, "F106–H105": 1.37, "N58–H107": 1.07, "F104–H105": 1.0, "F106–H107": 1.63, "Si71–N58": 1.9}}, {"state": "saddle 2", "is": "a saddle", "energy_eV": -0.98, "lengths_Å": {"Si71–F104": 5.25, "F106–H105": 1.27, "N58–H107": 1.09, "F104–H105": 1.04, "F106–H107": 1.55, "Si71–N58": 1.9}, "angles_deg": {"H105–F104–Si71": 15, "N58–Si71–F104": 61, "F104–H105–F106": 172, "H107–F106–H105": 134, "F106–H107–N58": 158, "Si71–N58–H107": 96}, "stiff_vibrations_per_cm": [1342, 1994, 2496], "bonded_neighbours_Å": {"N58": "H107 1.09, Si41 1.85, Si61 1.88, Si71 1.90", "Si71": "F103 1.58, N66 1.70, N70 1.74, N58 1.90", "F104": "H105 1.04", "H105": "F104 1.04, F106 1.27", "F106": "H105 1.27", "H107": "N58 1.09"}, "bader_charges_e": {"N58": -2.11, "Si71": 3.1, "F104": -0.82, "H105": 0.75, "F106": -0.8, "H107": 0.55}, "gap_eV": {"r²SCAN+rVV10": 4.0, "HSE06-D3(BJ)": 4.9}, "dipole_e_Å": -0.44}, {"state": "intermediate 2", "is": "a minimum", "energy_eV": -1.01, "lengths_Å": {"Si71–F104": 5.33, "F106–H105": 1.15, "N58–H107": 1.07, "F104–H105": 1.13, "F106–H107": 1.68, "Si71–N58": 1.9}}, {"state": "intermediate 3", "is": "a minimum", "energy_eV": -0.93, "lengths_Å": {"Si71–F104": 5.03, "F106–H105": 1.09, "N58–H107": 1.03, "F104–H105": 1.19, "F106–H107": 4.71, "Si71–N58": 1.93}}, {"state": "saddle 3", "is": "a saddle", "energy_eV": -0.89, "lengths_Å": {"Si71–F104": 5.14, "F106–H105": 1.05, "N58–H107": 1.03, "F104–H105": 1.25, "F106–H107": 4.42, "Si71–N58": 1.93}, "angles_deg": {"H105–F104–Si71": 85, "N58–Si71–F104": 148, "F104–H105–F106": 173, "H107–F106–H105": 103, "F106–H107–N58": 144, "Si71–N58–H107": 102}, "stiff_vibrations_per_cm": [1999, 3259], "bonded_neighbours_Å": {"N58": "H107 1.03, Si41 1.86, Si61 1.89, Si71 1.93", "Si71": "F103 1.58, N66 1.70, N70 1.72, N58 1.93", "F104": "H105 1.25", "H105": "F106 1.05, F104 1.25", "F106": "H105 1.05", "H107": "N58 1.03"}, "bader_charges_e": {"N58": -2.0, "Si71": 3.1, "F104": -0.81, "H105": 0.75, "F106": -0.83, "H107": 0.45}, "gap_eV": {"r²SCAN+rVV10": 3.97, "HSE06-D3(BJ)": 4.89}, "dipole_e_Å": -0.73}, {"state": "intermediate 4", "is": "a minimum", "energy_eV": -1.04, "lengths_Å": {"Si71–F104": 5.34, "F106–H105": 1.01, "N58–H107": 1.03, "F104–H105": 1.34, "F106–H107": 5.69, "Si71–N58": 1.93}}, {"state": "intermediate 5", "is": "a minimum", "energy_eV": -1.04, "lengths_Å": {"Si71–F104": 3.95, "F106–H105": 1.33, "N58–H107": 1.03, "F104–H105": 1.02, "F106–H107": 4.59, "Si71–N58": 1.93}}, {"state": "saddle 4", "is": "a saddle", "energy_eV": -0.86, "lengths_Å": {"Si71–F104": 2.56, "F106–H105": 1.14, "N58–H107": 1.03, "F104–H105": 1.16, "F106–H107": 5.27, "Si71–N58": 2.08}, "angles_deg": {"H105–F104–Si71": 109, "N58–Si71–F104": 169, "F104–H105–F106": 173, "H107–F106–H105": 123, "F106–H107–N58": 141, "Si71–N58–H107": 99}, "stiff_vibrations_per_cm": [1399, 3298], "bonded_neighbours_Å": {"N58": "H107 1.03, Si41 1.84, Si61 1.87, Si71 2.08", "Si71": "F103 1.58, N66 1.69, N70 1.71, N58 2.08", "F104": "H105 1.16", "H105": "F106 1.14, F104 1.16", "F106": "H105 1.14", "H107": "N58 1.03"}, "bader_charges_e": {"N58": -1.99, "Si71": 3.09, "F104": -0.81, "H105": 0.74, "F106": -0.82, "H107": 0.45}, "gap_eV": {"r²SCAN+rVV10": 4.02, "HSE06-D3(BJ)": 4.91}, "dipole_e_Å": -0.36}, {"state": "the path's end", "is": "a minimum", "energy_eV": -2.58, "lengths_Å": {"Si71–F104": 1.63, "F106–H105": 0.94, "N58–H107": 1.02, "F104–H105": 1.77, "F106–H107": 5.44, "Si71–N58": 3.23}, "stiff_vibrations_per_cm": [3498, 3714], "bonded_neighbours_Å": {"N58": "H107 1.02, Si41 1.71, Si61 1.71", "Si71": "F103 1.58, F104 1.63, N70 1.71, N66 1.72", "F104": "Si71 1.63", "H105": "F106 0.94", "F106": "H105 0.94", "H107": "N58 1.02"}, "bader_charges_e": {"N58": -1.99, "Si71": 3.18, "F104": -0.86, "H105": 0.8, "F106": -0.82, "H107": 0.45}, "gap_eV": {"r²SCAN+rVV10": 3.98, "HSE06-D3(BJ)": 4.72}, "dipole_e_Å": 0.11}, {"state": "the surface after the step", "is": "a minimum", "lengths_Å": {"Si71–F104": 1.6, "N58–H107": 1.01, "Si71–N58": 3.27}, "stiff_vibrations_per_cm": [3515], "bonded_neighbours_Å": {"N58": "H107 1.01, Si61 1.71, Si41 1.71", "Si71": "F103 1.59, F104 1.60, N70 1.72, N66 1.73", "F104": "Si71 1.60", "H107": "N58 1.01"}, "bader_charges_e": {"N58": -1.99, "Si71": 3.19, "F104": -0.86, "H107": 0.45}, "gap_eV": {"r²SCAN+rVV10": 3.91, "HSE06-D3(BJ)": 4.62}, "band_edges_from_the_vacuum_eV": {"r²SCAN+rVV10": {"highest_filled": -5.01, "lowest_empty": -1.09}, "HSE06-D3(BJ)": {"highest_filled": -5.64, "lowest_empty": -1.02}}, "dipole_e_Å": 0.17}, {"state": "the leaving gas", "is": "a molecule of HF", "lengths_Å": {"F106–H105": 0.92}, "stiff_vibrations_per_cm": [4048], "bonded_neighbours_Å": {"H105": "F106 0.92", "F106": "H105 0.92"}, "bader_charges_e": {"H105": 0.77, "F106": -0.77}, "homo_lumo_gap_eV": {"r²SCAN+rVV10": 9.72, "HSE06-D3(BJ)": 10.73}}]}, "structures": {"about": "Positions in Å of the reacting groups and the atoms that hold them, with the vacuum along +z. The minima and saddles are r²SCAN+rVV10's. The slab is periodic in its plane, so two bonded atoms may be printed a cell apart.", "saddle 2": "Si41 10.53 0.22 10.88; N58 10.44 1.31 12.38; Si61 9.39 2.86 12.31; N66 12.95 2.69 12.53; N70 13.09 -0.03 13.33; Si71 12.12 1.40 13.27; F103 11.71 1.85 14.73; F104 18.91 -1.30 15.44; H105 19.56 -0.55 15.10; F106 20.20 0.41 14.60; H107 9.92 0.77 13.17", "saddle 3": "Si41 10.54 0.21 10.84; N58 10.45 1.31 12.34; Si61 9.38 2.88 12.29; N66 12.95 2.68 12.55; N70 13.11 -0.04 13.32; Si71 12.14 1.38 13.26; F103 11.57 1.70 14.70; F104 16.16 -1.22 15.13; H105 16.59 -0.08 15.44; F106 17.01 0.87 15.57; H107 9.87 0.75 12.99", "saddle 4": "Si41 10.54 0.23 10.87; N58 10.46 1.32 12.35; Si61 9.39 2.85 12.29; N66 12.95 2.68 12.51; N70 13.13 -0.08 13.33; Si71 12.26 1.40 13.37; F103 11.53 1.69 14.74; F104 14.29 1.87 14.86; H105 14.98 0.94 14.86; F106 15.71 0.08 14.74; H107 9.91 0.75 13.02", "the path's end": "Si41 10.49 0.29 10.88; N58 10.22 1.40 12.16; Si61 9.35 2.87 12.26; N66 13.07 2.68 12.66; N70 13.35 -0.13 13.43; Si71 12.95 1.47 13.87; F103 11.61 1.54 14.70; F104 14.07 1.82 15.01; H105 15.21 0.48 15.21; F106 15.96 -0.08 15.26; H107 10.11 0.90 13.03"}, "notes_on_the_results": {"doubts": ["The path's start lies 0.64 eV above the adsorbed complex. No path up to it was converged, so a higher saddle may lie there."]}, "run_times": ["r²SCAN+rVV10 relaxation in VASP, with the learned potential PET-MAD choosing the steps (103 atoms): 862 s on 16 vCPUs (AMD EPYC).", "r²SCAN+rVV10 single point in VASP, after a rough start in RPBE, 24 runs (103 to 107 atoms): 145 to 280 s each on 32 vCPUs (AMD EPYC, Intel Xeon).", "search for the lowest product with the learned potential PET-MAD and D3(BJ), 2 runs (105 to 107 atoms): 610 to 677 s each on 16 vCPUs (AMD EPYC).", "search for the step's paths with the learned potential PET-MAD and D3(BJ) (107 atoms): 5,200 s on 16 vCPUs (AMD EPYC).", "starts for a second search with the learned potential PET-MAD and D3(BJ) (107 atoms): 582 s on 8 vCPUs (AMD EPYC).", "searches for saddles and their ends with a learned potential, and not DFT (107 atoms): 88 s on one shared H100.", "single points on a second search's paths with the learned potential PET-MAD and D3(BJ) (107 atoms): 302 s on 4 vCPUs (AMD EPYC).", "r²SCAN+rVV10 relaxation in VASP, with the learned potential PET-MAD choosing the steps, 14 runs (103 to 107 atoms): 155 to 694 s each on 32 vCPUs (AMD EPYC, Intel Xeon).", "r²SCAN+rVV10 relaxation of a molecule in VASP, with the learned potential PET-MAD choosing the steps, 2 runs (2 atoms): 80 to 112 s each on 8 vCPUs (AMD EPYC).", "r²SCAN+rVV10 single point of a molecule in VASP, after a rough start in RPBE, 2 runs (2 atoms): 82 to 94 s each on 8 vCPUs (AMD EPYC, Intel Xeon).", "r²SCAN+rVV10 search for saddles and their ends in VASP, with the learned potential PET-MAD choosing the steps (107 atoms): 7,713 s on 32 vCPUs (AMD EPYC).", "first guesses at the step's saddles with the learned potential PET-MAD and D3(BJ) (105 atoms): 280 s on 16 vCPUs (AMD EPYC).", "relaxations with a learned potential, and not DFT (105 atoms): 45 s on one shared H100.", "checks of the proposed structures with the learned potential PET-MAD and D3(BJ) (105 atoms): 42 s on 8 vCPUs (AMD EPYC).", "rev-vdW-DF2 single point of a molecule in VASP, after a rough start in RPBE, 2 runs (2 atoms): 34 to 38 s each on 8 vCPUs (AMD EPYC).", "RPBE single point of a molecule in VASP, after a rough start in RPBE, 2 runs (2 atoms): 20 s each on 8 vCPUs (AMD EPYC).", "HSE06-D3(BJ) single point of a molecule in VASP, after a rough start in RPBE, 2 runs (2 atoms): 30 to 31 s each on 8 vCPUs (AMD EPYC).", "rev-vdW-DF2 single point in VASP, after a rough start in RPBE, 9 runs (103 to 107 atoms): 103 to 146 s each on 16 vCPUs (AMD EPYC, Intel Xeon).", "RPBE single point in VASP, after a rough start in RPBE, 9 runs (103 to 107 atoms): 74 to 106 s each on 16 vCPUs (AMD EPYC, Intel Xeon).", "HSE06-D3(BJ) single point in VASP, after a rough start in RPBE, 9 runs (103 to 107 atoms): 161 to 260 s each on 32 vCPUs (AMD EPYC, Intel Xeon).", "r²SCAN+rVV10 force constants by finite differences in VASP, 9 runs (103 to 107 atoms): 1,850 to 3,841 s each on 32 vCPUs (AMD EPYC, Intel Xeon).", "r²SCAN+rVV10 force constants by finite differences in VASP, 2 runs (2 atoms): 263 to 296 s each on 8 vCPUs (AMD EPYC).", "search for adsorbed complexes with the learned potential PET-MAD and D3(BJ), 3 runs (107 atoms): 882 to 1,432 s each on 16 vCPUs (AMD EPYC)."]}